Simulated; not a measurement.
{"formula": "CsNbB2O6", "space_group": "Pmn2_1", "property": "relaxed structure and ground state", "method": {"name": "PBEsol", "program": "VASP 6.6.1", "in_general": "The crystal is relaxed with density functional theory in VASP, a plane-wave PAW code, using PBEsol, a GGA functional, with spin. DFT starts from a learned potential's guess (PET-MAD or PET-OMat) where that lies near the starting structure, and from the starting structure too where the guess goes far. A few collinear magnetic orders are tried wherever a moment survives, and the relaxation keeps the starting symmetry unless such an order lowers it. All this is at 0 K, for perfectly ordered crystals, without zero-point energy, spin–orbit coupling, a Hubbard U or long-range dispersion forces. VASP gives the energies, forces and stresses, and our own optimiser moves the atoms and the cell, with the stress corrected for the finite cutoff."}, "structure": {"cell": {"a": 7.575, "b": 3.975, "c": 9.757}, "sites": [["Cs", "2a", 0, 0.0302, 0], ["Nb", "2a", 0, 0.3869, 0.3875], ["B", "4b", 0.1632, 0.5102, 0.6762], ["O", "2a", 0, 0.5319, 0.7433], ["O", "2a", 0, 0.9331, 0.3867], ["O", "4b", 0.1767, 0.4394, 0.5407], ["O", "4b", 0.1904, 0.4327, 0.2531]], "relaxed_in": "PBEsol", "starting_structure": "a measured one from the Crystallography Open Database", "before_relaxation": {"space_group": "Pmn2_1", "cell": {"a": 7.527, "b": 3.988, "c": 9.717}, "sites": [["Cs", "2a", 0, 0.073, 0], ["Nb", "2a", 0, 0.3852, 0.3913], ["B", "4b", 0.1633, 0.509, 0.6784], ["O", "2a", 0, 0.535, 0.7453], ["O", "2a", 0, 0.94, 0.3904], ["O", "4b", 0.1782, 0.446, 0.5432], ["O", "4b", 0.1902, 0.437, 0.2677]]}}, "values": {"volume_Å3_per_atom": 14.69, "density_g_per_cm3": 3.88, "formation_energy_eV_per_atom": -2.571, "band_gap_eV": 3.24, "least_direct_gap_eV": 3.43, "magnetic_order": "none"}, "measured": ["Measured at an unlisted temperature: a = 7.527 Å, b = 3.988 Å and c = 9.717 Å (Akella and Keszler, Journal of Solid State Chemistry, 1995; COD 1510644). The relaxed volume is 0.7% larger. In the measured cell, the relaxed fractional coordinates put every atom within 0.18 Å of its measured place."], "notes_on_the_results": {"notes": ["Relaxed CsNbB₂O₆: space group Pmn2_1, 20 atoms in the primitive cell, 14.69 Å³ per atom, 3.88 g/cm³", "Neighbours: Cs has 8 O at 3.11 to 3.28 Å [3 more O at 3.72 to 3.79 Å]. Nb has 6 O at 1.80 to 2.17 Å [NbO₆ octahedron, uneven bonds, angles 83 to 96°]. B has 3 O (2 at 1.36 and 1 at 1.40 Å). O1 has 2 B at 1.40 Å (124° apart) and 2 Cs at 3.19 and 3.20 Å. O2 has 2 Nb at 1.80 and 2.17 Å (180° apart). O3 has 1 B at 1.36 Å, 1 Nb at 2.02 Å (B–O–Nb 134°) and 2 Cs at 3.11 and 3.26 Å. O4 has 1 B at 1.36 Å, 1 Nb at 1.96 Å (B–O–Nb 171°) and 1 Cs at 3.28 Å. The shortest Cs–B distance is 3.58 Å, Cs–Cs 3.98 Å and Nb–Nb 3.98 Å.", "DFT ends in this structure both from the starting structure and from a learned potential's guess.", "Formation energy: −2.571 eV per atom, from bcc Cs (space group Im-3m), bcc Nb (space group Im-3m), α-rhombohedral B (space group R-3m) and O₂ molecules.", "Magnetism: no moments survive from a start with parallel spins.", "Band gap (PBEsol): 3.24 eV, indirect, from the zone-boundary point k = (0, 0.5, 0) to Γ. The least direct gap is 3.43 eV, at Γ. Here k is in the reciprocal axes of the conventional cell."]}, "run_times": {"this_calculation": ["VASP, PBEsol single point, 3 runs (20 atoms): from 57 s (16 k-points, spin-polarised, light settings) to 1.8 min (72 k-points) on 32 vCPUs, summing to 4.2 min.", "The learned potential PET-OMat, finite-difference Hessian to precondition DFT's relaxation, 2 runs (20 atoms): 9 to 10 s each on 4 vCPUs (AMD EPYC).", "VASP, PBEsol relaxation, 2 runs (20 atoms): 3.4 min (12 k-points, 6 steps) and 3.8 min (16 k-points, 7 steps) on 32 vCPUs (AMD EPYC).", "VASP, PBEsol single point with band energies (20 atoms, 36 k-points, bands at 103 k-points): 2.2 min on 32 vCPUs (AMD EPYC).", "Together these used 7.2 vCPU-hours."]}}